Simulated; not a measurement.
{"formula": "Ba2Au6SnSi", "space_group": "R-3m", "property": "Mössbauer parameters", "of": {"nucleus": "119Sn"}, "method": {"name": "r²SCAN", "program": "dft", "known_error": "In our tests its isomer shifts missed 27 measured ones by 0.12 mm/s on average, and its splittings were typically a quarter off, and too large for tin(II)."}, "notes": ["The parameters are for atoms at rest. Velocities are for the γ ray of 23.87 keV. The splitting has the sign of eQVzz, for the excited level's tabulated quadrupole moment Q of −132 mb (Stone, IAEA, INDC(NDS)-0833, 2021).", "The isomer shift is against CaSnO₃ or SnO₂, from the density at the nucleus by a straight line that is fitted to the measured shifts of 27 sites. How well it ranks similar crystals hasn't been tested.", "Spin–orbit coupling is left out, which can move the gradients at and beside Au and Sn. In our tests it moved some heavy elements' by next to nothing, and Bi's in Bi₂Se₃ by over half."], "structure": {"cell": {"a": 6.793, "c": 18.834}, "sites": [["Ba", "6c", 0, 0, 0.283], ["Au", "18h", 0.1446, 0.8554, 0.114], ["Sn", "3a", 0, 0, 0], ["Si", "3b", 0, 0, 0.5]], "relaxed_in": "r²SCAN", "starting_structure": "a calculated one from the Alexandria database"}, "values": {"sites": {"Sn": {"isomer_shift_mm_per_s": 1.62, "quadrupole_splitting_mm_per_s": -0.18, "Vzz_1e21_V_per_m2": 2.22, "asymmetry": 0, "Vzz_axis": "along c"}}}, "ground_state": {"method": "r²SCAN", "program": "dft", "energy_above_hull_meV_per_atom": 60, "magnetic_order": "none"}, "notes_on_the_results": {"notes": ["By Löwdin's projections, Sn's valence shell holds 1.46 s and 3.20 p electrons, of which the p orbital along the axis of Vzz holds 1.02 electrons, and the two across it 1.09 each on average. These counts move charge from anions to cations, so they compare only between sites with like neighbours, and to about 0.03 electron. In our tests an imbalance of under 0.2 electron followed the gradient poorly. In a few test crystals an s electron was worth about +3.6 mm/s of shift, and a p electron −0.4."]}, "run_times": {"this_property": ["r²SCAN single point with electric field gradients, 2 runs (10 atoms): 11 s (800 k-points) and 20 s (12×12×12 k-mesh) on 16 vCPUs.", "r²SCAN single point (10 atoms, 432 k-points): 42 s on 4 vCPUs (AMD EPYC).", "Together these used 11 vCPU-minutes."]}}